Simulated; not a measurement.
{"formula": "La4BiSb2Te", "space_group": "P2/m", "property": "orbital make-up of the electronic states", "method": {"name": "r²SCAN+rVV10, with Löwdin's projections of the states", "program": "our DFT code", "known_error": "In our tests on 61 crystals, our DFT code and VASP agreed within 0.05 eV on a centre and 1 point on a share nine times in ten, but another choice of orbitals often changes a share by 10 to 60% of itself, and typically moves a centre by 0.1 eV, or by 0.3 for an early metal's d and 0.7 for a metal's p."}, "notes": ["Our DFT code projects the states on free atoms' orbitals, made orthogonal by Löwdin's method, and our own script averages over energy, so counts and shares are approximate.", "A shell's centre is the mean energy of the middle 80% of its filled states, over all its element's atoms, and its marks are the means around their 10% and 90% points. Its count includes its share of the bonds, so a formally empty shell has one too.", "Energies are from the Fermi level, and states are counted down to −12 eV, or −17 for La 5d, Bi 6s, Bi 6p, Sb 5s, Sb 5p, Te 5s and Te 5p. A shell may have gaps between its marks, so its centre is a mean and needn't be a level. Weight in a distant band can pull a mark far out, and the centre too.", "Densities of states are of both spins, and are converged to about 5%, except beside narrow peaks and in dips. Those at the Fermi level are averaged over about 0.1 eV, so beside a steep edge they take in its tail.", "The rest of the states lies in shells that aren't named, such as most elements' outer s, or in no orbital, as between the atoms. Most metals' empty p shells aren't projected on, so their neighbours' counts and shares take in part of that weight.", "The d shell of La is wide enough to take in part of the neighbours' states, so its weight in the filled states and at the Fermi level can be too high.", "The f shell of La is empty in the free atom, so its count is mixed in from other states, and its weight in the filled states and at the Fermi level depends much on the projection.", "These states are calculated without spin–orbit coupling, which would split Bi 6p, Sb 5p and Te 5p."], "structure": {"cell": {"a": 7.997, "b": 4.622, "c": 8.01, "beta": 109.44}, "sites": [["La", "2m", 0.2459, 0, 0.7426], ["La", "2n", 0.2506, 0.5, 0.2557], ["Bi", "1a", 0, 0, 0], ["Sb", "1f", 0, 0.5, 0.5], ["Sb", "1g", 0.5, 0, 0.5], ["Te", "1e", 0.5, 0.5, 0]], "relaxed_in": "r²SCAN+rVV10", "starting_structure": "a calculated one from the Alexandria database"}, "values": {"filled_shells": {"La 5d": {"electrons_per_atom": 2.0, "centre_eV": null, "lower_mark_eV": null, "upper_mark_eV": -0.9}, "La 4f": {"electrons_per_atom": 0.2, "centre_eV": -1.9, "lower_mark_eV": -4.5, "upper_mark_eV": -0.5}, "Bi 6s": {"electrons_per_atom": 1.6, "centre_eV": -10.72, "lower_mark_eV": -10.8, "upper_mark_eV": -10.5}, "Bi 6p": {"electrons_per_atom": 3.7, "centre_eV": -2.14, "lower_mark_eV": -3.2, "upper_mark_eV": -1.4}, "Sb 5s": {"electrons_per_atom": 1.5, "centre_eV": -9.15, "lower_mark_eV": -9.3, "upper_mark_eV": -9.0}, "Sb 5p": {"electrons_per_atom": 3.7, "centre_eV": -2.33, "lower_mark_eV": -3.3, "upper_mark_eV": -1.6}, "Te 5s": {"electrons_per_atom": 1.6, "centre_eV": -11.96, "lower_mark_eV": -12.0, "upper_mark_eV": -11.8}, "Te 5p": {"electrons_per_atom": 4.5, "centre_eV": -3.72, "lower_mark_eV": -4.2, "upper_mark_eV": -2.5}}, "states_at_the_fermi_level_per_eV_per_atom": 0.29, "mean_states_per_eV_per_atom_in_ranges_from_the_fermi_level": {"−1.5 to 0 eV": 0.2, "−0.3 to 0 eV": 0.24, "0 to 0.3 eV": 0.41, "0 to 1.5 eV": 1.1}, "shares_at_the_fermi_level_percent": {"La 5d": 74, "La 4f": 11, "Sb 5p": 5, "Bi 6p": 3, "Te 5p": 2, "the rest": 4}, "states_at_the_fermi_level_per_eV_per_atom_of_its_element": {"La 5d": 0.43, "La 4f": 0.067, "Bi 6s": 0.001, "Bi 6p": 0.079, "Sb 5s": 0.001, "Sb 5p": 0.063, "Te 5s": 0.002, "Te 5p": 0.046}}, "ground_state": {"method": "r²SCAN+rVV10", "program": "our DFT code", "energy_above_hull_meV_per_atom": 0, "magnetic_order": "none"}, "notes_on_the_results": {"notes": ["Part of La 5d lies far down, among the s bands, which pull its lower mark down to −7.5 eV, and can pull its centre too, which comes out at −2.69 eV, so neither is given as a value.", "Within 1.5 eV of the Fermi level the density of states, per eV and atom and averaged over about 0.1 eV, is highest (6.40) at the upper end of that range. Within 1.5 eV of the Fermi level it is lowest (0.036) at −0.80 eV."]}, "run_times": {"this_property": ["Our DFT code, r²SCAN+rVV10 single point with density of states (8 atoms, 200 k-points, 1,134-point k-mesh for the density of states): 60 s on 16 vCPUs (AMD EPYC)."]}}